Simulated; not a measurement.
{"fragment": "CH3CH2C", "formula": "C3H5", "face": "TiSi(210)", "about": "Part of a network of reactions for the thermal atomic layer deposition of TiSi on itself. The slab was cut from the crystal at rev-vdW-DF2's lattice (a = 6.520, b = 3.632, c = 4.994 Å), and is 8.2 Å thick, with its lowest 56% of atoms held and Si outermost. In rev-vdW-DF2 it had the lowest surface energy of 38 endings of 9 low-index faces that aren't polar, each in its smallest cell, at chemical potentials midway between those of the film's equilibria with its two neighbouring solids. In rev-vdW-DF2's tests of this slab with Cl, CO and an adatom, a finer k-mesh than the energies' moved an energy of adsorption by up to 0.005 eV (0.3%), a wider cell (where the site was the same) by 0.006 eV (0.4%), and more held layers by 0.03 eV (1.6%), where the percentages are of those energies' mean size.", "method": "Plane-wave PAW DFT. rev-vdW-DF2 made the structures and vibrations, from starts that learned potentials proposed, and r²SCAN+rVV10, optB88-vdW and RPBE are single points on those structures. optB88-vdW is close kin to rev-vdW-DF2, so their agreement shows little, and RPBE has no dispersion, so it binds large fragments too weakly. A star marks what is adsorbed. Each fragment is alone in its cell on a clean face, where a film that grows is crowded and rough. Energies are electronic, with no zero-point energy unless they say so. The slab is Ti32Si32, with its lowest 36 atoms held, in a cell of 0.97 nm² by 25 Å, with a dipole correction. Its k-mesh is 2×2 shifted for structures and 3×3 shifted for energies, which are extrapolated from a Gaussian smearing of 0.2 eV. Each energy had a search for lower electronic states. rev-vdW-DF2's also tested for a magnet, and the other methods have spin only where it found one. Free molecules and solids were relaxed in rev-vdW-DF2 too, in cells and meshes of their own, and each method has one cutoff for them and the slab. Atoms count as bonded within 1.22 times the sum of their covalent radii plus 0.1 Å, and hollows of different stacking aren't told apart. Wavenumbers are with the slab held still, so by the reduced mass the stretch of a bond to one of its atoms is too low, by up to about half where that atom is much the lighter.", "search": "The learned potential PET-MAD relaxed 112 starts, which were made by docking it at random sites. It then tried 64 changes to the lowest. Another learned potential relaxed 144 more starts. DFT relaxed 5 of the proposed structures.", "known_errors": ["Against 9 binding energies of H, O and small molecules on Ru, Rh and Ir, derived from measurements, the mean absolute error was 0.33 eV (29% of the mean size) in rev-vdW-DF2, 0.49 (43%) in r²SCAN+rVV10, 0.33 (29%) in optB88-vdW and 0.29 (25%) in RPBE. In rev-vdW-DF2, all of them were too strong. RPBE's error is mostly that of NH₃ and two alkanes, which it binds too weakly or not at all. In rev-vdW-DF2, 7 differences between them of over 0.2 eV (0.61 on average) were 25% off, and 100% had the right sign. So rev-vdW-DF2 missed our pass mark (0.2 eV and 25%, with differences under 50% off and 85% right in sign). Trends between faces are barely tested. No measured case had a halogen, a precursor or a large ligand, or was on Mo or a compound.", "A random 75 early fragments were searched again, about three times as hard and from another seed. In rev-vdW-DF2 that found a state over 0.1 eV lower (3% of a mean formation energy) in 6 of them, by at most 0.8 eV. The larger ones among them had had about 50 to 65 starts on PET-MAD, where later ones have 112."], "first_starts_that_became_something_else_on_PET-MAD": {"CH3CCH* + H*": 1}, "formation_energy_eV": {"reaction": "3 CH4(g) → CH3CH2C* + 3.5 H2(g)", "rev-vdW-DF2": 2.19, "r²SCAN+rVV10": 2.47, "optB88-vdW": 2.18, "RPBE": 3.24, "range": "1.06 eV, 42% of their mean size (0.29 eV without RPBE)", "signs": "agree"}, "in_rev-vdW-DF2": {"bonded": "C to 1 Si and 2 Ti; C to 1 Ti; H to 1 Ti", "bonds_to_the_slab_Å": {"C1–Si(s)": [1.91], "C1–Ti(s)": [2.05, 2.09], "C2–Ti(s)": [2.48], "H4–Ti(s)": [2.04]}, "own_bonds_Å": {"C1–C2": 1.49, "C2–H3": 1.1, "C2–H4": 1.17, "C2–C5": 1.53, "C5–H6": 1.1, "C5–H7": 1.1, "C5–H8": 1.1}, "bader_charge_e": -1.35, "bader_charges_e": {"C1": -1.35, "C2": 0.01, "H3": 0.03, "H4": -0.08, "C5": 0.04, "H6": 0.0, "H7": -0.0, "H8": 0.01}, "work_function_eV": {"clean": 4.59, "with_it": 4.23}, "d_band_centre_of_the_bonded_atoms_when_clean_eV": 1.05, "largest_move_of_a_slab_atom_Å": 0.13, "wavenumbers_cm-1": "82 102 172 248 259 380 419 540 756 917 1041 1047 1093 1238 1288 1355 1434 1439 1479 2293 2932 2943 3011 3017", "poses_and_their_eV_above_it_on_the_structures_mesh": [["C to 1 Si and 2 Ti; C to 1 Ti; H to 1 Ti", 0.0], ["C to 1 Si and 2 Ti; C to 1 Ti; H to 1 Ti", 0.1], ["C to 1 Si and 2 Ti", 0.11]], "structure_Å": "C1 0.00 0.00 0.74; C2 -0.65 -0.63 1.93; H3 -1.49 -0.01 2.28; H4 -1.18 -1.62 1.65; C5 0.27 -0.99 3.10; H6 -0.30 -1.47 3.91; H7 1.07 -1.68 2.78; H8 0.75 -0.08 3.49; Ti(s) -0.11 1.41 -0.74; Ti(s) -0.76 -1.61 -0.34; Si(s) 1.65 -0.63 0.02"}, "run_times": ["a search for a fragment's poses with the learned potential PET-MAD (72 atoms): 375 s on 16 vCPUs (Intel Xeon).", "relaxations with a learned potential, and not DFT (72 atoms): 18 s on one shared H100.", "rev-vdW-DF2 relaxation of a slab, 6 runs (64 to 72 atoms): 37 to 600 s each on 16 vCPUs (AMD EPYC, Intel Xeon).", "rev-vdW-DF2 single point on a slab, with a search for lower electronic states, 3 runs (64 to 72 atoms): 60 to 227 s each on 16 vCPUs (AMD EPYC, Intel Xeon).", "r²SCAN+rVV10 single point on a slab, with a search for lower electronic states, 2 runs (64 to 72 atoms): 326 to 346 s each on 16 vCPUs (Intel Xeon).", "optB88-vdW single point on a slab, with a search for lower electronic states, 2 runs (64 to 72 atoms): 50 to 72 s each on 16 vCPUs (Intel Xeon).", "RPBE single point on a slab, with a search for lower electronic states, 2 runs (64 to 72 atoms): 32 to 64 s each on 16 vCPUs (Intel Xeon).", "rev-vdW-DF2 force constants of an adsorbate by finite differences in the DFT code, 2 runs (72 atoms): 791 to 827 s each on 16 vCPUs (Intel Xeon)."]}